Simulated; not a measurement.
{"formula": "K2LaPuSe4", "space_group": "P2/m", "property": "magnetic ground state among collinear orders", "method": {"name": "r²SCAN+rVV10", "program": "dft", "known_error": "On compounds of Ce, Yb and the actinides in our tests, it told rightly whether a magnet has a net moment or is an antiferromagnet in 29 of 41, and gave moments to 30 of 43 that have no magnetic order."}, "notes": ["The moments are spins alone, and a site's is that within a sphere whose radius is about 0.4 of its atom's shortest bond.", "A label such as Se2 counts that element's sites, in the structure's order.", "The values with spin–orbit coupling rest on a further run, with no atom moved and the spins started along c. All the others leave it out. A small change in an actinide's spin doesn't show that the coupling matters little.", "A partly filled 5f shell has several states in r²SCAN, and a calculation can end in one that is up to 0.1 eV per atom above the lowest, with another gap and another ranking of the magnetic orders.", "The moments on plutonium are the spins alone, without the orbital moment, which opposes the spin and is usually as large or larger. The real moments on plutonium, and their order, may be quite different, or they may vanish. With five 5f electrons plutonium's real moment is about 1 μB at most, and with six it is zero, so a larger spin here doesn't mean a larger real moment.", "r²SCAN puts the filled 5f levels of plutonium too high and the empty ones too low, so the real gap may be much wider than r²SCAN's."], "caution": "Some of these results are doubtful; see the notes after them.", "structure": {"cell": {"a": 7.566, "b": 4.349, "c": 7.932, "beta": 108.52}, "sites": [["K", "1a", 0, 0, 0], ["K", "1e", 0.5, 0.5, 0], ["La", "1f", 0, 0.5, 0.5], ["Pu", "1g", 0.5, 0, 0.5], ["Se", "2m", 0.2438, 0, 0.715], ["Se", "2n", 0.2689, 0.5, 0.289]], "relaxed_in": "r²SCAN+rVV10", "starting_structure": "a calculated one from the Alexandria database"}, "values": {"magnetic_order": "ferromagnetic", "kind_of_order_is_decided_in_this_method": false, "net_moment_μB_per_formula_unit": 5.0, "magnetisation_T": 0.24, "site_moments_μB": {"Pu": 4.84, "Se2": -0.05}, "with_spin_orbit": {"sizes_of_spin_moments_μB": {"Pu": 4.67}, "net_spin_moment_μB_per_formula_unit": 4.86}, "without_it_on_the_same_k_points": {"sizes_of_spin_moments_μB": {"Pu": 4.84}, "net_spin_moment_μB_per_formula_unit": 5.0}, "list_of_orders": null}, "ground_state": {"method": "r²SCAN+rVV10", "program": "dft", "energy_above_hull_meV_per_atom": 2}, "notes_on_the_results": {"notes": ["A run with spin–orbit coupling can settle in several states, so it was started both afresh and from the saved density of a run without the coupling. The two ended 5 meV per Pu atom apart, which is too close to rank. The values with the coupling are those of the start from the density, and the fresh start had a gap of 0.62 eV. These starts can't rule out a still lower state. Each run that read the density was on the DFT code, and its time includes a repeat of the run that saved it.", "The magnetic order is undecided, since the lowest states are too close to rank with confidence. One of them has opposed spins and no net moment, and the values are for another.", "This is the lowest state found from nine collinear starts. With the two compared states relaxed and with the full k-points, the best other state lies within 0.1 meV per Pu of it.", "The runs that ranked the magnetic orders may have filled the f orbitals differently, so the energies of the first, rougher runs aren't listed."]}}